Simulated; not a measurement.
{"formula": "RbYSeS", "space_group": "P6_3mc", "property": "electric field gradients and quadrupole couplings", "method": {"name": "r²SCAN+rVV10", "program": "dft", "known_error": "In our tests on 74 crystals, 83 quadrupole couplings of various elements lay typically 10% from the measured ones, and within 25% four times in five, though small ones can be far off."}, "notes": ["The gradients are for atoms at rest. Vzz is the tensor's principal value of largest size. A coupling is the size of eQVzz/h, for the isotope's tabulated quadrupole moment Q (Stone, IAEA, INDC(NDS)-0833, 2021).", "The remaining notes are on the crystal's structure and ground state.", "The gap in r²SCAN+rVV10 is typically 20 to 30% too narrow, by our tests."], "structure": {"cell": {"a": 4.115, "c": 15.536}, "sites": [["Rb", "2b", "1/3", "2/3", 0], ["Y", "2a", 0, 0, 0.2422], ["Se", "2b", "1/3", "2/3", 0.3456], ["S", "2b", "1/3", "2/3", 0.6497]], "relaxed_in": "r²SCAN+rVV10", "starting_structure": "a calculated one from the Open Quantum Materials Database"}, "values": {"sites": {"Rb": {"Vzz_1e21_V_per_m2": -6.64, "asymmetry": 0.0, "Vzz_axis": "along c", "isotope": "87Rb", "quadrupole_coupling_size_MHz": 21.4, "highest_NQR_line_MHz": 10.7}, "Y": {"Vzz_1e21_V_per_m2": 1.77, "asymmetry": 0.0}, "Se": {"Vzz_1e21_V_per_m2": 0.58, "asymmetry": 0.0}, "S": {"Vzz_1e21_V_per_m2": -0.5, "asymmetry": 0.0, "isotope": "33S", "quadrupole_coupling_size_MHz": 0.846, "highest_NQR_line_MHz": 0.423}}}, "ground_state": {"method": "r²SCAN+rVV10", "program": "dft", "energy_above_hull_meV_per_atom": 7, "magnetic_order": "none"}, "run_times": {"this_property": ["r²SCAN+rVV10 single point with electric field gradients (8 atoms, 243 k-points): 25 s on 4 vCPUs (Intel Xeon)."]}}